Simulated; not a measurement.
{"formula": "K2Co2PdSe4", "space_group": "Fmmm", "property": "band gap", "method": {"name": "HSE06, without phonons or spin–orbit coupling", "program": "dft", "known_error": "In our tests on 44 magnetic insulators of 3d metals, HSE06 missed the measured gap, mostly an edge of absorption, by 0.7 eV on average, and was usually too wide."}, "notes": ["HSE06's band edges were sought on its k-mesh, at points where the ground state's bands lie at or near their edges, and where its own levels pointed to a narrower gap. So a place that symmetry doesn't fix is usually taken from those bands, and is only rough.", "HSE06 can open a false gap in a magnetic chalcogenide, pnictide or intermetallic compound of V, Cr, Fe, Co or Ni that is really a metal, or make a real gap far too wide: in one of our tests three times the measured one.", "Coordinates of k are in the reciprocal axes of the conventional cell.", "The remaining notes are on the crystal's structure and ground state.", "r²SCAN's large moments can open a gap in a chalcogenide or pnictide of Fe, Co or Ni that is really a metal, as FeSe is, though a real gap may also be over twice as wide.", "r²SCAN can choose the wrong magnetic order, or give one to a crystal that really has none."], "caution": "The crystal's structure or ground state is in some doubt; see the notes after the results.", "values": {"band_gap_eV": 1.6, "gap_type": "indirect", "valence_top_at": "zone-boundary point k = (0, 1, 1)", "conduction_bottom_at": "near k = (0.39, 0.47, 1)", "least_direct_gap_eV": 1.77, "least_direct_gap_at": "zone-boundary point k = (0, 1, 1)"}, "structure": {"cell": {"a": 6.084, "b": 10.632, "c": 13.532}, "sites": [["K", "8i", 0, 0, 0.347], ["Co", "8e", 0.25, 0.25, 0], ["Pd", "4a", 0, 0, 0], ["Se", "16m", 0, 0.1747, 0.1195]], "relaxed_in": "r²SCAN", "starting_structure": "a calculated one, made by putting other elements into a structure from the Materials Project or the Crystallography Open Database and relaxing it with the learned potential PET-OMat"}, "ground_state": {"method": "r²SCAN", "program": "dft", "energy_above_hull_meV_per_atom": 66, "band_gap_eV": 0.59, "magnetic_order": "antiferromagnetic"}, "notes_on_the_results": {"notes": ["The remaining notes are on the crystal's structure and ground state.", "Against the structure on which the magnetic orders were first compared, the lowest one's relaxation strains the crystal by up to 2.6%."]}, "run_times": {"this_property": ["HSE06 single point with band energies (9 atoms, 45 k-points, bands at 7 k-points, spin-polarised): 74 s on 16 vCPUs (Intel Xeon)."]}}